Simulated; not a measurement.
{"material": "amorphous B₀.₉Sc₀.₁O₁.₅ on GaN", "family": "amorphous insulators on GaN and silicon carbide", "design": {"channel": "GaN", "host": "B", "guest": "Sc", "share": 0.1, "nitrogen": 0}, "what": "one periodic stack of amorphous B₀.₉Sc₀.₁O₁.₅ and GaN(0001), with two interfaces", "formula": "Ga120Sc5B49H18N120O90", "method": "Quenched from the melt with the learned potential PET-MAD, and partly relaxed in r²SCAN with the channel's inner planes held. The barriers use this stack's line-up, HSE06 edges for the channel, and dielectric-dependent PBE0 edges for the vibrating glass. The channel is two mirrored halves, whose backs are capped with hydrogen and face each other across a gap.", "check_against_measurements": {"summary": "Barriers for holes were compared with 18 photoemission values from three groups, mostly of simple oxides on GaN. A change of insulator within one group's values was 0.63 eV off, against 1.03 eV for predicting no change, but among the metal oxides alone it was hardly better than predicting no change. Barriers for electrons failed the same check (1.6 eV off, no better than no change), and oxynitrides, the interface's own dipole and the other properties are unchecked.", "properties": {"barrier for holes": {"bar": "missed, with an error in a change of 0.63 eV, where 0.5 was allowed and predicting no change gives 1.03", "least_change_taken_as_resolved": "0.65 eV"}}, "failed": {"barrier for electrons": "an error in a change of 1.63 eV, against a bar of 0.50 and 1.60 for predicting no change"}}, "known_limit": "Against 12 measured cases on GaN and SiC, ten of this method's conduction edges were within about 0.8 eV, as often high as low. MgO's was about 3 eV too low, and that of an oxide of Al and Ti 1.5 eV too high. So a change in the barrier for electrons between insulators was no better than predicting none.", "caveats": ["By our own rule, a cell is partly crystallised if its cations' strongest Bragg peak is over half a perfect crystal's. Glassy ones have 0.15 to 0.4 of it, and some lie between.", "The hybrid's gaps of these glasses can miss those of real films by about 2 eV either way. Silica's is 9.9 eV against a measured 8.9 (Afanas'ev and Stesmans, 2000), and MgO's barriers on GaN are 2.3 eV for holes and 0.1 for electrons, against a measured 1.2 and 2.8 (Supardan and colleagues, 2019)."], "quench_ps": 13.8, "partly_crystallised": false, "strongest_bragg_peak_of_the_cations": 0.177, "barriers_ev": {"electrons": 4.516, "holes": 2.229}, "r2scan_gap_at_one_k_point_ev": 2.167, "largest_force_left_ev_angstrom": 0.308, "structure_from_learned_potential": {"lattice_angstrom": [[9.567, 5.524, 0.0], [-9.567, 5.524, 0.0], [0.0, 0.0, 48.091]], "sites_fractional": [["Ga", 0.9997, 0.4982, 0.5848], ["Ga", 0.1685, 0.8386, 0.5815], ["Ga", 0.9964, 0.003, 0.5875], ["Ga", 0.1734, 0.3373, 0.5831], ["Ga", 0.3283, 0.6631, 0.5824], ["Ga", 0.3331, 0.1664, 0.5848], ["Ga", 0.5038, 0.5006, 0.5821], ["Ga", 0.6611, 0.8321, 0.5813], ["Ga", 0.5014, 0.0007, 0.5808], ["Ga", 0.6639, 0.3315, 0.5821], ["Ga", 0.8307, 0.6743, 0.5852], ["Ga", 0.8296, 0.1656, 0.5807], ["N", 0.1626, 0.6659, 0.5701], ["N", 0.3389, 0.006, 0.5691], ["N", 0.1648, 0.1656, 0.5716], ["N", 0.3368, 0.5003, 0.5692], ["N", 0.4925, 0.8307, 0.5689], ["N", 0.4998, 0.3322, 0.5696], ["N", 0.6665, 0.6696, 0.5689], ["N", 0.8311, 0.999, 0.5702], ["N", 0.6659, 0.1683, 0.5682], ["N", 0.8325, 0.5035, 0.5727], ["N", 0.9985, 0.8388, 0.571], ["N", 0.002, 0.3329, 0.5703], ["Ga", 0.1661, 0.6665, 0.5295], ["Ga", 0.3343, 0.0016, 0.529], ["Ga", 0.1659, 0.1656, 0.5305], ["Ga", 0.334, 0.4999, 0.529], ["Ga", 0.4988, 0.8327, 0.5287], ["Ga", 0.4994, 0.3326, 0.5293], ["Ga", 0.667, 0.6669, 0.529], ["Ga", 0.8342, 0.9995, 0.5296], ["Ga", 0.6664, 0.1669, 0.5283], ["Ga", 0.8337, 0.5014, 0.5304], ["Ga", 0.9991, 0.8347, 0.5303], ["Ga", 0.001, 0.3338, 0.5295], ["N", 0.0, 0.5, 0.5161], ["N", 0.1667, 0.8333, 0.5161], ["N", 0.0, 0.0, 0.5161], ["N", 0.1667, 0.3333, 0.5161], ["N", 0.3333, 0.6667, 0.5161], ["N", 0.3333, 0.1667, 0.5161], ["N", 0.5, 0.5, 0.5161], ["N", 0.6667, 0.8333, 0.5161], ["N", 0.5, 0.0, 0.5161], ["N", 0.6667, 0.3333, 0.5161], ["N", 0.8333, 0.6667, 0.5161], ["N", 0.8333, 0.1667, 0.5161], ["Ga", 0.0, 0.5, 0.4754], ["Ga", 0.1667, 0.8333, 0.4754], ["Ga", 0.0, 0.0, 0.4754], ["Ga", 0.1667, 0.3333, 0.4754], ["Ga", 0.3333, 0.6667, 0.4754], ["Ga", 0.3333, 0.1667, 0.4754], ["Ga", 0.5, 0.5, 0.4754], ["Ga", 0.6667, 0.8333, 0.4754], ["Ga", 0.5, 0.0, 0.4754], ["Ga", 0.6667, 0.3333, 0.4754], ["Ga", 0.8333, 0.6667, 0.4754], ["Ga", 0.8333, 0.1667, 0.4754], ["N", 0.1667, 0.6667, 0.4621], ["N", 0.3333, 1.0, 0.4621], ["N", 0.1667, 0.1667, 0.4621], ["N", 0.3333, 0.5, 0.4621], ["N", 0.5, 0.8333, 0.4621], ["N", 0.5, 0.3333, 0.4621], ["N", 0.6667, 0.6667, 0.4621], ["N", 0.8333, 1.0, 0.4621], ["N", 0.6667, 0.1667, 0.4621], ["N", 0.8333, 0.5, 0.4621], ["N", 0.0, 0.8333, 0.4621], ["N", 1.0, 0.3333, 0.4621], ["Ga", 0.1667, 0.6667, 0.4214], ["Ga", 0.3333, 1.0, 0.4214], ["Ga", 0.1667, 0.1667, 0.4214], ["Ga", 0.3333, 0.5, 0.4214], ["Ga", 0.5, 0.8333, 0.4214], ["Ga", 0.5, 0.3333, 0.4214], ["Ga", 0.6667, 0.6667, 0.4214], ["Ga", 0.8333, 1.0, 0.4214], ["Ga", 0.6667, 0.1667, 0.4214], ["Ga", 0.8333, 0.5, 0.4214], ["Ga", 0.0, 0.8333, 0.4214], ["Ga", 1.0, 0.3333, 0.4214], ["N", 0.0, 0.5, 0.4081], ["N", 0.1667, 0.8333, 0.4081], ["N", 0.0, 0.0, 0.4081], ["N", 0.1667, 0.3333, 0.4081], ["N", 0.3333, 0.6667, 0.4081], ["N", 0.3333, 0.1667, 0.4081], ["N", 0.5, 0.5, 0.4081], ["N", 0.6667, 0.8333, 0.4081], ["N", 0.5, 0.0, 0.4081], ["N", 0.6667, 0.3333, 0.4081], ["N", 0.8333, 0.6667, 0.4081], ["N", 0.8333, 0.1667, 0.4081], ["Ga", 0.0, 0.5, 0.3674], ["Ga", 0.1667, 0.8333, 0.3674], ["Ga", 0.0, 0.0, 0.3674], ["Ga", 0.1667, 0.3333, 0.3674], ["Ga", 0.3333, 0.6667, 0.3674], ["Ga", 0.3333, 0.1667, 0.3674], ["Ga", 0.5, 0.5, 0.3674], ["Ga", 0.6667, 0.8333, 0.3674], ["Ga", 0.5, 0.0, 0.3674], ["Ga", 0.6667, 0.3333, 0.3674], ["Ga", 0.8333, 0.6667, 0.3674], ["Ga", 0.8333, 0.1667, 0.3674], ["N", 0.1667, 0.6667, 0.3541], ["N", 0.3333, 1.0, 0.3541], ["N", 0.1667, 0.1667, 0.3541], ["N", 0.3333, 0.5, 0.3541], ["N", 0.5, 0.8333, 0.3541], ["N", 0.5, 0.3333, 0.3541], ["N", 0.6667, 0.6667, 0.3541], ["N", 0.8333, 1.0, 0.3541], ["N", 0.6667, 0.1667, 0.3541], ["N", 0.8333, 0.5, 0.3541], ["N", 0.0, 0.8333, 0.3541], ["N", 1.0, 0.3333, 0.3541], ["H", 0.3333, 1.0, 0.3329], ["H", 0.1667, 0.1667, 0.3329], ["H", 0.3333, 0.5, 0.3329], ["H", 0.5, 0.8333, 0.3329], ["H", 0.6667, 0.6667, 0.3329], ["H", 0.6667, 0.1667, 0.3329], ["H", 0.8333, 0.5, 0.3329], ["H", 0.0, 0.8333, 0.3329], ["H", 1.0, 0.3333, 0.3329], ["Ga", 0.9954, 0.4973, 0.0002], ["Ga", 0.1724, 0.8342, 0.9979], ["Ga", 0.0008, 0.0013, 0.0066], ["Ga", 0.1661, 0.3314, 0.0001], ["Ga", 0.3301, 0.6625, 0.0068], ["Ga", 0.3403, 0.1713, 0.0003], ["Ga", 0.5056, 0.5135, 0.9995], ["Ga", 0.6618, 0.8396, 0.0005], ["Ga", 0.5143, 0.998, 0.9942], ["Ga", 0.6723, 0.3382, 0.0048], ["Ga", 0.8328, 0.6714, 0.9989], ["Ga", 0.8425, 0.1716, 0.9981], ["N", 0.1624, 0.6636, 0.0131], ["N", 0.342, 0.0008, 0.011], ["N", 0.1711, 0.1667, 0.0138], ["N", 0.332, 0.4965, 0.014], ["N", 0.4911, 0.8302, 0.0151], ["N", 0.5055, 0.3435, 0.0127], ["N", 0.6706, 0.6772, 0.0139], ["N", 0.8349, 0.0012, 0.0146], ["N", 0.6703, 0.1681, 0.0115], ["N", 0.8338, 0.507, 0.0146], ["N", 0.0061, 0.8351, 0.0125], ["N", 0.0028, 0.3347, 0.0138], ["Ga", 0.1646, 0.6662, 0.0544], ["Ga", 0.3353, 0.9992, 0.0523], ["Ga", 0.1684, 0.1678, 0.0547], ["Ga", 0.3333, 0.4983, 0.0548], ["Ga", 0.5001, 0.8346, 0.055], ["Ga", 0.5003, 0.3351, 0.0542], ["Ga", 0.6676, 0.6685, 0.0539], ["Ga", 0.8323, 0.0, 0.0548], ["Ga", 0.6666, 0.1648, 0.0534], ["Ga", 0.8341, 0.5018, 0.0547], ["Ga", 0.0008, 0.8319, 0.0541], ["Ga", 0.9999, 0.3329, 0.0538], ["N", 0.0, 0.5, 0.0673], ["N", 0.1667, 0.8333, 0.0673], ["N", 0.0, 0.0, 0.0673], ["N", 0.1667, 0.3333, 0.0673], ["N", 0.3333, 0.6667, 0.0673], ["N", 0.3333, 0.1667, 0.0673], ["N", 0.5, 0.5, 0.0673], ["N", 0.6667, 0.8333, 0.0673], ["N", 0.5, 0.0, 0.0673], ["N", 0.6667, 0.3333, 0.0673], ["N", 0.8333, 0.6667, 0.0673], ["N", 0.8333, 0.1667, 0.0673], ["Ga", 0.0, 0.5, 0.108], ["Ga", 0.1667, 0.8333, 0.108], ["Ga", 0.0, 0.0, 0.108], ["Ga", 0.1667, 0.3333, 0.108], ["Ga", 0.3333, 0.6667, 0.108], ["Ga", 0.3333, 0.1667, 0.108], ["Ga", 0.5, 0.5, 0.108], ["Ga", 0.6667, 0.8333, 0.108], ["Ga", 0.5, 0.0, 0.108], ["Ga", 0.6667, 0.3333, 0.108], ["Ga", 0.8333, 0.6667, 0.108], ["Ga", 0.8333, 0.1667, 0.108], ["N", 0.1667, 0.6667, 0.1213], ["N", 0.3333, 1.0, 0.1213], ["N", 0.1667, 0.1667, 0.1213], ["N", 0.3333, 0.5, 0.1213], ["N", 0.5, 0.8333, 0.1213], ["N", 0.5, 0.3333, 0.1213], ["N", 0.6667, 0.6667, 0.1213], ["N", 0.8333, 1.0, 0.1213], ["N", 0.6667, 0.1667, 0.1213], ["N", 0.8333, 0.5, 0.1213], ["N", 0.0, 0.8333, 0.1213], ["N", 1.0, 0.3333, 0.1213], ["Ga", 0.1667, 0.6667, 0.162], ["Ga", 0.3333, 1.0, 0.162], ["Ga", 0.1667, 0.1667, 0.162], ["Ga", 0.3333, 0.5, 0.162], ["Ga", 0.5, 0.8333, 0.162], ["Ga", 0.5, 0.3333, 0.162], ["Ga", 0.6667, 0.6667, 0.162], ["Ga", 0.8333, 1.0, 0.162], ["Ga", 0.6667, 0.1667, 0.162], ["Ga", 0.8333, 0.5, 0.162], ["Ga", 0.0, 0.8333, 0.162], ["Ga", 1.0, 0.3333, 0.162], ["N", 0.0, 0.5, 0.1753], ["N", 0.1667, 0.8333, 0.1753], ["N", 0.0, 0.0, 0.1753], ["N", 0.1667, 0.3333, 0.1753], ["N", 0.3333, 0.6667, 0.1753], ["N", 0.3333, 0.1667, 0.1753], ["N", 0.5, 0.5, 0.1753], ["N", 0.6667, 0.8333, 0.1753], ["N", 0.5, 0.0, 0.1753], ["N", 0.6667, 0.3333, 0.1753], ["N", 0.8333, 0.6667, 0.1753], ["N", 0.8333, 0.1667, 0.1753], ["Ga", 0.0, 0.5, 0.216], ["Ga", 0.1667, 0.8333, 0.216], ["Ga", 0.0, 0.0, 0.216], ["Ga", 0.1667, 0.3333, 0.216], ["Ga", 0.3333, 0.6667, 0.216], ["Ga", 0.3333, 0.1667, 0.216], ["Ga", 0.5, 0.5, 0.216], ["Ga", 0.6667, 0.8333, 0.216], ["Ga", 0.5, 0.0, 0.216], ["Ga", 0.6667, 0.3333, 0.216], ["Ga", 0.8333, 0.6667, 0.216], ["Ga", 0.8333, 0.1667, 0.216], ["N", 0.1667, 0.6667, 0.2293], ["N", 0.3333, 1.0, 0.2293], ["N", 0.1667, 0.1667, 0.2293], ["N", 0.3333, 0.5, 0.2293], ["N", 0.5, 0.8333, 0.2293], ["N", 0.5, 0.3333, 0.2293], ["N", 0.6667, 0.6667, 0.2293], ["N", 0.8333, 1.0, 0.2293], ["N", 0.6667, 0.1667, 0.2293], ["N", 0.8333, 0.5, 0.2293], ["N", 0.0, 0.8333, 0.2293], ["N", 1.0, 0.3333, 0.2293], ["H", 0.3333, 1.0, 0.2505], ["H", 0.1667, 0.1667, 0.2505], ["H", 0.3333, 0.5, 0.2505], ["H", 0.5, 0.8333, 0.2505], ["H", 0.6667, 0.6667, 0.2505], ["H", 0.6667, 0.1667, 0.2505], ["H", 0.8333, 0.5, 0.2505], ["H", 0.0, 0.8333, 0.2505], ["H", 1.0, 0.3333, 0.2505], ["O", 0.6727, 0.0629, 0.9292], ["O", 0.6905, 0.3994, 0.8873], ["O", 0.1103, 0.5412, 0.7284], ["B", 0.8548, 0.2739, 0.8119], ["B", 0.3869, 0.1897, 0.647], ["O", 0.9773, 0.5531, 0.9238], ["Sc", 0.9929, 0.2538, 0.6397], ["O", 0.9926, 0.4486, 0.623], ["O", 0.7145, 0.5209, 0.6994], ["B", 0.6321, 0.6538, 0.7844], ["O", 0.053, 0.5721, 0.6669], ["O", 0.6472, 0.2742, 0.621], ["O", 0.0519, 0.3031, 0.7321], ["O", 0.874, 0.986, 0.7222], ["O", 0.5428, 0.9518, 0.8318], ["O", 0.5535, 0.5112, 0.6184], ["O", 0.2151, 0.735, 0.7598], ["B", 0.1757, 0.9954, 0.6646], ["B", 0.8194, 0.8973, 0.7933], ["Sc", 0.7382, 0.7037, 0.9308], ["B", 0.8908, 0.9302, 0.7461], ["B", 0.0132, 0.81, 0.7321], ["O", 0.7232, 0.5328, 0.8476], ["O", 0.1483, 0.7823, 0.9114], ["O", 0.0108, 0.3462, 0.6777], ["O", 0.1545, 0.4585, 0.77], ["B", 0.6523, 0.0504, 0.6748], ["O", 0.8581, 0.9078, 0.8206], ["B", 0.0685, 0.4542, 0.7907], ["B", 0.609, 0.7389, 0.8662], ["B", 0.6645, 0.0715, 0.8332], ["B", 0.6694, 0.3317, 0.9119], ["O", 0.6269, 0.9309, 0.9714], ["B", 0.3312, 0.1107, 0.7781], ["O", 0.3057, 0.6263, 0.6198], ["B", 0.3702, 0.6831, 0.8627], ["B", 0.8525, 0.7985, 0.8818], ["O", 0.6241, 0.8329, 0.6187], ["O", 0.0974, 0.3473, 0.9192], ["Sc", 0.9144, 0.1779, 0.7062], ["Sc", 0.1041, 0.5316, 0.851], ["O", 0.266, 0.9961, 0.9336], ["O", 0.9582, 0.1051, 0.9074], ["B", 0.581, 0.1046, 0.932], ["B", 0.74, 0.529, 0.8757], ["B", 0.6772, 0.1615, 0.63], ["O", 0.0978, 0.9767, 0.8243], ["B", 0.9622, 0.0112, 0.654], ["O", 0.7597, 0.4472, 0.6564], ["O", 0.1709, 0.7902, 0.9614], ["O", 0.3293, 0.7506, 0.8428], ["O", 0.568, 0.1925, 0.9134], ["B", 0.3694, 0.0889, 0.9498], ["O", 0.9793, 0.0555, 0.624], ["O", 0.5698, 0.3169, 0.7239], ["B", 0.6603, 0.5913, 0.8325], ["B", 0.9931, 0.2413, 0.9055], ["O", 0.0192, 0.6906, 0.7315], ["O", 0.6456, 0.6634, 0.657], ["O", 0.8249, 0.673, 0.9621], ["B", 0.5538, 0.61, 0.7342], ["B", 0.5923, 0.4408, 0.7136], ["O", 0.8682, 0.428, 0.6973], ["O", 0.2727, 0.5531, 0.8689], ["O", 0.5971, 0.9189, 0.6613], ["O", 0.7322, 0.8165, 0.8794], ["O", 0.5036, 0.4905, 0.718], ["O", 0.3345, 0.1422, 0.7215], ["O", 0.5133, 0.2985, 0.6579], ["B", 0.2187, 0.0392, 0.7343], ["B", 0.5903, 0.9147, 0.6323], ["O", 0.5447, 0.5697, 0.9184], ["O", 0.1957, 0.3743, 0.6226], ["O", 0.6881, 0.7952, 0.7857], ["O", 0.9146, 0.3199, 0.8387], ["O", 0.8526, 0.1364, 0.9624], ["B", 0.7808, 0.4661, 0.6851], ["O", 0.7324, 0.1105, 0.8588], ["O", 0.5009, 0.7568, 0.8738], ["B", 0.5308, 0.5653, 0.6417], ["O", 0.3978, 0.5269, 0.6504], ["O", 0.9018, 0.8099, 0.7441], ["O", 0.3466, 0.2027, 0.6215], ["O", 0.9007, 0.9845, 0.7723], ["O", 0.5211, 0.5933, 0.9656], ["O", 0.4858, 0.0632, 0.9554], ["O", 0.9463, 0.8411, 0.8595], ["B", 0.1233, 0.8142, 0.6357], ["O", 0.7835, 0.9242, 0.9374], ["O", 0.805, 0.1778, 0.6191], ["B", 0.9842, 0.4512, 0.6821], ["B", 0.1071, 0.4303, 0.7431], ["B", 0.637, 0.3449, 0.6457], ["B", 0.0509, 0.6484, 0.9035], ["B", 0.8842, 0.4653, 0.9421], ["O", 0.3181, 0.0782, 0.6643], ["O", 0.1107, 0.5501, 0.8105], ["O", 0.0327, 0.6137, 0.8765], ["O", 0.8521, 0.8648, 0.6611], ["O", 0.4523, 0.2063, 0.7655], ["O", 0.5598, 0.0152, 0.6201], ["O", 0.9285, 0.3422, 0.7896], ["O", 0.3727, 0.8365, 0.7966], ["B", 0.9657, 0.9059, 0.835], ["B", 0.7358, 0.0188, 0.9506], ["O", 0.9088, 0.094, 0.6676], ["O", 0.9172, 0.8721, 0.9088], ["O", 0.8301, 0.7354, 0.6206], ["O", 0.6026, 0.7359, 0.7223], ["O", 0.6936, 0.0484, 0.701], ["B", 0.855, 0.2309, 0.8617], ["B", 0.1916, 0.8515, 0.9358], ["O", 0.7273, 0.1555, 0.8105], ["O", 0.6587, 0.5809, 0.8043], ["O", 0.8003, 0.6483, 0.8916], ["O", 0.1635, 0.3051, 0.9634], ["O", 0.1514, 0.823, 0.7998], ["B", 0.4574, 0.549, 0.9393], ["B", 0.7756, 0.7492, 0.6442], ["B", 0.2416, 0.7904, 0.7859], ["O", 0.368, 0.1945, 0.963], ["O", 0.5542, 0.582, 0.7621], ["B", 0.4513, 0.2233, 0.7372], ["O", 0.5887, 0.6483, 0.8448], ["O", 0.921, 0.4332, 0.9666], ["O", 0.2062, 0.9079, 0.6167], ["O", 0.3202, 0.0682, 0.8048], ["B", 0.1874, 0.9527, 0.8099], ["O", 0.1138, 0.8508, 0.662], ["B", 0.415, 0.8486, 0.8234], ["B", 0.1934, 0.3828, 0.9401], ["B", 0.2994, 0.5106, 0.631], ["O", 0.0961, 0.0553, 0.6661], ["B", 0.1168, 0.658, 0.7402], ["O", 0.6764, 0.1637, 0.6598], ["B", 0.8878, 0.9743, 0.9174], ["Sc", 0.7118, 0.8623, 0.6935], ["O", 0.9337, 0.2831, 0.8848], ["O", 0.045, 0.6782, 0.6255], ["B", 0.0294, 0.5637, 0.6391], ["O", 0.3178, 0.503, 0.9362], ["O", 0.2086, 0.0418, 0.7626], ["O", 0.1188, 0.9302, 0.7198], ["O", 0.7413, 0.389, 0.9362]]}, "structure_after_r2scan": {"lattice_angstrom": [[9.567, 5.524, 0.0], [-9.567, 5.524, 0.0], [0.0, 0.0, 48.091]], "sites_fractional": [["Ga", 0.0009, 0.4976, 0.5854], ["Ga", 0.1664, 0.8375, 0.5819], ["Ga", 0.9988, 0.0013, 0.5872], ["Ga", 0.1743, 0.3363, 0.5835], ["Ga", 0.3295, 0.6623, 0.5824], ["Ga", 0.334, 0.1653, 0.5853], ["Ga", 0.5045, 0.4995, 0.582], ["Ga", 0.6627, 0.8318, 0.5812], ["Ga", 0.503, 0.9999, 0.581], ["Ga", 0.6647, 0.3302, 0.5826], ["Ga", 0.8309, 0.6718, 0.5842], ["Ga", 0.8316, 0.165, 0.581], ["N", 0.1633, 0.6659, 0.5704], ["N", 0.3391, 0.0039, 0.5697], ["N", 0.1671, 0.1657, 0.5716], ["N", 0.3372, 0.4993, 0.5692], ["N", 0.4938, 0.8302, 0.5689], ["N", 0.5011, 0.3311, 0.5697], ["N", 0.6669, 0.6687, 0.5687], ["N", 0.8326, 0.9987, 0.57], ["N", 0.6673, 0.1678, 0.5684], ["N", 0.8337, 0.5014, 0.5726], ["N", 0.9977, 0.837, 0.5702], ["N", 0.0036, 0.3328, 0.5705], ["Ga", 0.166, 0.6665, 0.5297], ["Ga", 0.3344, 0.0014, 0.5294], ["Ga", 0.1664, 0.1659, 0.5306], ["Ga", 0.3339, 0.4996, 0.5291], ["Ga", 0.4988, 0.8327, 0.5288], ["Ga", 0.4997, 0.3324, 0.5295], ["Ga", 0.667, 0.6669, 0.529], ["Ga", 0.8343, 0.9996, 0.5296], ["Ga", 0.6666, 0.167, 0.5285], ["Ga", 0.8338, 0.5009, 0.5305], ["Ga", 0.9991, 0.8346, 0.53], ["Ga", 0.0013, 0.3338, 0.5297], ["N", 0.0, 0.5, 0.5161], ["N", 0.1667, 0.8333, 0.5161], ["N", 0.0, 0.0, 0.5161], ["N", 0.1667, 0.3333, 0.5161], ["N", 0.3333, 0.6667, 0.5161], ["N", 0.3333, 0.1667, 0.5161], ["N", 0.5, 0.5, 0.5161], ["N", 0.6667, 0.8333, 0.5161], ["N", 0.5, 0.0, 0.5161], ["N", 0.6667, 0.3333, 0.5161], ["N", 0.8333, 0.6667, 0.5161], ["N", 0.8333, 0.1667, 0.5161], ["Ga", 0.0, 0.5, 0.4754], ["Ga", 0.1667, 0.8333, 0.4754], ["Ga", 0.0, 0.0, 0.4754], ["Ga", 0.1667, 0.3333, 0.4754], ["Ga", 0.3333, 0.6667, 0.4754], ["Ga", 0.3333, 0.1667, 0.4754], ["Ga", 0.5, 0.5, 0.4754], ["Ga", 0.6667, 0.8333, 0.4754], ["Ga", 0.5, 0.0, 0.4754], ["Ga", 0.6667, 0.3333, 0.4754], ["Ga", 0.8333, 0.6667, 0.4754], ["Ga", 0.8333, 0.1667, 0.4754], ["N", 0.1667, 0.6667, 0.4621], ["N", 0.3333, 1.0, 0.4621], ["N", 0.1667, 0.1667, 0.4621], ["N", 0.3333, 0.5, 0.4621], ["N", 0.5, 0.8333, 0.4621], ["N", 0.5, 0.3333, 0.4621], ["N", 0.6667, 0.6667, 0.4621], ["N", 0.8333, 1.0, 0.4621], ["N", 0.6667, 0.1667, 0.4621], ["N", 0.8333, 0.5, 0.4621], ["N", 0.0, 0.8333, 0.4621], ["N", 1.0, 0.3333, 0.4621], ["Ga", 0.1667, 0.6667, 0.4214], ["Ga", 0.3333, 1.0, 0.4214], ["Ga", 0.1667, 0.1667, 0.4214], ["Ga", 0.3333, 0.5, 0.4214], ["Ga", 0.5, 0.8333, 0.4214], ["Ga", 0.5, 0.3333, 0.4214], ["Ga", 0.6667, 0.6667, 0.4214], ["Ga", 0.8333, 1.0, 0.4214], ["Ga", 0.6667, 0.1667, 0.4214], ["Ga", 0.8333, 0.5, 0.4214], ["Ga", 0.0, 0.8333, 0.4214], ["Ga", 1.0, 0.3333, 0.4214], ["N", 0.0, 0.5, 0.4081], ["N", 0.1667, 0.8333, 0.4081], ["N", 0.0, 0.0, 0.4081], ["N", 0.1667, 0.3333, 0.4081], ["N", 0.3333, 0.6667, 0.4081], ["N", 0.3333, 0.1667, 0.4081], ["N", 0.5, 0.5, 0.4081], ["N", 0.6667, 0.8333, 0.4081], ["N", 0.5, 0.0, 0.4081], ["N", 0.6667, 0.3333, 0.4081], ["N", 0.8333, 0.6667, 0.4081], ["N", 0.8333, 0.1667, 0.4081], ["Ga", 0.0, 0.5, 0.3674], ["Ga", 0.1667, 0.8333, 0.3674], ["Ga", 0.0, 0.0, 0.3674], ["Ga", 0.1667, 0.3333, 0.3674], ["Ga", 0.3333, 0.6667, 0.3674], ["Ga", 0.3333, 0.1667, 0.3674], ["Ga", 0.5, 0.5, 0.3674], ["Ga", 0.6667, 0.8333, 0.3674], ["Ga", 0.5, 0.0, 0.3674], ["Ga", 0.6667, 0.3333, 0.3674], ["Ga", 0.8333, 0.6667, 0.3674], ["Ga", 0.8333, 0.1667, 0.3674], ["N", 0.1667, 0.6667, 0.3541], ["N", 0.3333, 1.0, 0.3541], ["N", 0.1667, 0.1667, 0.3541], ["N", 0.3333, 0.5, 0.3541], ["N", 0.5, 0.8333, 0.3541], ["N", 0.5, 0.3333, 0.3541], ["N", 0.6667, 0.6667, 0.3541], ["N", 0.8333, 1.0, 0.3541], ["N", 0.6667, 0.1667, 0.3541], ["N", 0.8333, 0.5, 0.3541], ["N", 0.0, 0.8333, 0.3541], ["N", 1.0, 0.3333, 0.3541], ["H", 0.3333, 1.0, 0.3329], ["H", 0.1667, 0.1667, 0.3329], ["H", 0.3333, 0.5, 0.3329], ["H", 0.5, 0.8333, 0.3329], ["H", 0.6667, 0.6667, 0.3329], ["H", 0.6667, 0.1667, 0.3329], ["H", 0.8333, 0.5, 0.3329], ["H", 0.0, 0.8333, 0.3329], ["H", 1.0, 0.3333, 0.3329], ["Ga", 0.984, 0.4924, 0.0001], ["Ga", 0.172, 0.8329, 0.9983], ["Ga", 0.9989, 0.9997, 0.0057], ["Ga", 0.1642, 0.3302, 0.0006], ["Ga", 0.3359, 0.6564, 0.0015], ["Ga", 0.3355, 0.1665, 0.999], ["Ga", 0.4948, 0.5133, 0.0008], ["Ga", 0.6565, 0.8391, 0.0004], ["Ga", 0.5145, 0.9999, 0.9964], ["Ga", 0.6807, 0.3412, 0.9997], ["Ga", 0.8319, 0.6717, 0.0001], ["Ga", 0.8371, 0.1638, 0.999], ["N", 0.163, 0.6577, 0.0108], ["N", 0.3412, 1.0, 0.0117], ["N", 0.1684, 0.165, 0.0136], ["N", 0.325, 0.4895, 0.0167], ["N", 0.4876, 0.8284, 0.0154], ["N", 0.506, 0.3421, 0.0094], ["N", 0.6651, 0.6746, 0.0131], ["N", 0.8325, 0.9966, 0.0151], ["N", 0.671, 0.1697, 0.0123], ["N", 0.8329, 0.5092, 0.0158], ["N", 0.0057, 0.835, 0.0129], ["N", 0.9981, 0.3335, 0.0128], ["Ga", 0.1663, 0.6651, 0.0529], ["Ga", 0.3354, 0.9992, 0.0525], ["Ga", 0.1682, 0.1678, 0.0544], ["Ga", 0.3322, 0.499, 0.0556], ["Ga", 0.4982, 0.8335, 0.0546], ["Ga", 0.5014, 0.335, 0.0527], ["Ga", 0.6668, 0.6684, 0.0538], ["Ga", 0.8321, 0.9994, 0.055], ["Ga", 0.6664, 0.1661, 0.0531], ["Ga", 0.8334, 0.5012, 0.055], ["Ga", 0.001, 0.8324, 0.054], ["Ga", 0.9997, 0.3334, 0.0536], ["N", 0.0, 0.5, 0.0673], ["N", 0.1667, 0.8333, 0.0673], ["N", 0.0, 0.0, 0.0673], ["N", 0.1667, 0.3333, 0.0673], ["N", 0.3333, 0.6667, 0.0673], ["N", 0.3333, 0.1667, 0.0673], ["N", 0.5, 0.5, 0.0673], ["N", 0.6667, 0.8333, 0.0673], ["N", 0.5, 0.0, 0.0673], ["N", 0.6667, 0.3333, 0.0673], ["N", 0.8333, 0.6667, 0.0673], ["N", 0.8333, 0.1667, 0.0673], ["Ga", 0.0, 0.5, 0.108], ["Ga", 0.1667, 0.8333, 0.108], ["Ga", 0.0, 0.0, 0.108], ["Ga", 0.1667, 0.3333, 0.108], ["Ga", 0.3333, 0.6667, 0.108], ["Ga", 0.3333, 0.1667, 0.108], ["Ga", 0.5, 0.5, 0.108], ["Ga", 0.6667, 0.8333, 0.108], ["Ga", 0.5, 0.0, 0.108], ["Ga", 0.6667, 0.3333, 0.108], ["Ga", 0.8333, 0.6667, 0.108], ["Ga", 0.8333, 0.1667, 0.108], ["N", 0.1667, 0.6667, 0.1213], ["N", 0.3333, 1.0, 0.1213], ["N", 0.1667, 0.1667, 0.1213], ["N", 0.3333, 0.5, 0.1213], ["N", 0.5, 0.8333, 0.1213], ["N", 0.5, 0.3333, 0.1213], ["N", 0.6667, 0.6667, 0.1213], ["N", 0.8333, 1.0, 0.1213], ["N", 0.6667, 0.1667, 0.1213], ["N", 0.8333, 0.5, 0.1213], ["N", 0.0, 0.8333, 0.1213], ["N", 1.0, 0.3333, 0.1213], ["Ga", 0.1667, 0.6667, 0.162], ["Ga", 0.3333, 1.0, 0.162], ["Ga", 0.1667, 0.1667, 0.162], ["Ga", 0.3333, 0.5, 0.162], ["Ga", 0.5, 0.8333, 0.162], ["Ga", 0.5, 0.3333, 0.162], ["Ga", 0.6667, 0.6667, 0.162], ["Ga", 0.8333, 1.0, 0.162], ["Ga", 0.6667, 0.1667, 0.162], ["Ga", 0.8333, 0.5, 0.162], ["Ga", 0.0, 0.8333, 0.162], ["Ga", 1.0, 0.3333, 0.162], ["N", 0.0, 0.5, 0.1753], ["N", 0.1667, 0.8333, 0.1753], ["N", 0.0, 0.0, 0.1753], ["N", 0.1667, 0.3333, 0.1753], ["N", 0.3333, 0.6667, 0.1753], ["N", 0.3333, 0.1667, 0.1753], ["N", 0.5, 0.5, 0.1753], ["N", 0.6667, 0.8333, 0.1753], ["N", 0.5, 0.0, 0.1753], ["N", 0.6667, 0.3333, 0.1753], ["N", 0.8333, 0.6667, 0.1753], ["N", 0.8333, 0.1667, 0.1753], ["Ga", 0.0, 0.5, 0.216], ["Ga", 0.1667, 0.8333, 0.216], ["Ga", 0.0, 0.0, 0.216], ["Ga", 0.1667, 0.3333, 0.216], ["Ga", 0.3333, 0.6667, 0.216], ["Ga", 0.3333, 0.1667, 0.216], ["Ga", 0.5, 0.5, 0.216], ["Ga", 0.6667, 0.8333, 0.216], ["Ga", 0.5, 0.0, 0.216], ["Ga", 0.6667, 0.3333, 0.216], ["Ga", 0.8333, 0.6667, 0.216], ["Ga", 0.8333, 0.1667, 0.216], ["N", 0.1667, 0.6667, 0.2293], ["N", 0.3333, 1.0, 0.2293], ["N", 0.1667, 0.1667, 0.2293], ["N", 0.3333, 0.5, 0.2293], ["N", 0.5, 0.8333, 0.2293], ["N", 0.5, 0.3333, 0.2293], ["N", 0.6667, 0.6667, 0.2293], ["N", 0.8333, 1.0, 0.2293], ["N", 0.6667, 0.1667, 0.2293], ["N", 0.8333, 0.5, 0.2293], ["N", 0.0, 0.8333, 0.2293], ["N", 1.0, 0.3333, 0.2293], ["H", 0.3333, 1.0, 0.2505], ["H", 0.1667, 0.1667, 0.2505], ["H", 0.3333, 0.5, 0.2505], ["H", 0.5, 0.8333, 0.2505], ["H", 0.6667, 0.6667, 0.2505], ["H", 0.6667, 0.1667, 0.2505], ["H", 0.8333, 0.5, 0.2505], ["H", 0.0, 0.8333, 0.2505], ["H", 1.0, 0.3333, 0.2505], ["O", 0.6858, 0.0815, 0.9313], ["O", 0.6386, 0.3851, 0.8818], ["O", 0.1154, 0.516, 0.7324], ["B", 0.8021, 0.2235, 0.8183], ["B", 0.3959, 0.1929, 0.6475], ["O", 0.9778, 0.5412, 0.9355], ["Sc", 0.995, 0.2518, 0.6409], ["O", 0.9969, 0.4467, 0.6234], ["O", 0.7074, 0.5123, 0.6999], ["B", 0.5869, 0.6473, 0.7779], ["O", 0.0701, 0.5645, 0.6677], ["O", 0.6558, 0.2767, 0.6217], ["O", 0.0389, 0.2742, 0.7352], ["O", 0.8696, 0.952, 0.7192], ["O", 0.4993, 0.9042, 0.8435], ["O", 0.552, 0.5108, 0.6183], ["O", 0.1905, 0.6886, 0.7682], ["B", 0.1852, 0.9958, 0.6656], ["B", 0.8228, 0.8611, 0.7847], ["Sc", 0.7387, 0.6709, 0.9292], ["B", 0.9177, 0.8985, 0.7389], ["B", 0.0837, 0.8252, 0.724], ["O", 0.6594, 0.5177, 0.842], ["O", 0.1401, 0.7511, 0.9127], ["O", 0.9955, 0.3311, 0.6799], ["O", 0.0954, 0.411, 0.7762], ["B", 0.6571, 0.0466, 0.6751], ["O", 0.8329, 0.8621, 0.813], ["B", 0.0071, 0.4068, 0.7962], ["B", 0.568, 0.721, 0.8658], ["B", 0.6202, 0.0264, 0.8425], ["B", 0.6531, 0.3469, 0.9078], ["O", 0.6284, 0.9394, 0.9721], ["B", 0.3534, 0.0827, 0.7816], ["O", 0.3102, 0.6247, 0.6197], ["B", 0.3214, 0.623, 0.8686], ["B", 0.8131, 0.7861, 0.8779], ["O", 0.6274, 0.8323, 0.6185], ["O", 0.0783, 0.3337, 0.9224], ["Sc", 0.9171, 0.1545, 0.7069], ["Sc", 0.0561, 0.4889, 0.8565], ["O", 0.3036, 0.9731, 0.9283], ["O", 0.9574, 0.092, 0.9086], ["B", 0.5962, 0.1256, 0.9342], ["B", 0.6861, 0.5141, 0.8695], ["B", 0.6825, 0.1613, 0.6305], ["O", 0.0762, 0.9668, 0.823], ["B", 0.9679, 0.0071, 0.653], ["O", 0.7691, 0.4469, 0.6577], ["O", 0.1619, 0.8005, 0.9615], ["O", 0.284, 0.6976, 0.8495], ["O", 0.5841, 0.2095, 0.9146], ["B", 0.3655, 0.0694, 0.9487], ["O", 0.9831, 0.0536, 0.6232], ["O", 0.6121, 0.3592, 0.7383], ["B", 0.6031, 0.5847, 0.8274], ["B", 0.9775, 0.2241, 0.9089], ["O", 0.1163, 0.7228, 0.7241], ["O", 0.6503, 0.6615, 0.6567], ["O", 0.8237, 0.6734, 0.9632], ["B", 0.5138, 0.596, 0.7304], ["B", 0.6031, 0.4455, 0.7189], ["O", 0.8833, 0.4484, 0.6993], ["O", 0.22, 0.4922, 0.873], ["O", 0.5979, 0.9157, 0.6611], ["O", 0.6974, 0.8106, 0.8755], ["O", 0.4961, 0.4727, 0.7193], ["O", 0.401, 0.1625, 0.7265], ["O", 0.522, 0.3018, 0.6584], ["B", 0.2863, 0.0398, 0.7337], ["B", 0.5924, 0.9135, 0.6321], ["O", 0.5386, 0.5739, 0.9342], ["O", 0.1985, 0.3729, 0.623], ["O", 0.6948, 0.7794, 0.7725], ["O", 0.8677, 0.2768, 0.8443], ["O", 0.865, 0.1297, 0.9639], ["B", 0.7867, 0.4698, 0.6865], ["O", 0.6922, 0.076, 0.8675], ["O", 0.4515, 0.6908, 0.8806], ["B", 0.5321, 0.5636, 0.642], ["O", 0.4005, 0.5272, 0.6511], ["O", 0.9552, 0.8007, 0.7315], ["O", 0.3567, 0.2043, 0.6218], ["O", 0.9309, 0.9353, 0.7667], ["O", 0.4454, 0.6249, 0.973], ["O", 0.5021, 0.0926, 0.9575], ["O", 0.9133, 0.8313, 0.8568], ["B", 0.1261, 0.815, 0.6367], ["O", 0.7704, 0.9189, 0.9371], ["O", 0.809, 0.1757, 0.6193], ["B", 0.9888, 0.4488, 0.6838], ["B", 0.0835, 0.3969, 0.748], ["B", 0.6463, 0.3467, 0.6466], ["B", 0.0326, 0.6158, 0.9104], ["B", 0.8454, 0.4611, 0.9442], ["O", 0.3273, 0.0821, 0.665], ["O", 0.0477, 0.503, 0.8162], ["O", 0.9832, 0.5581, 0.8857], ["O", 0.8593, 0.8594, 0.6597], ["O", 0.4754, 0.2006, 0.7743], ["O", 0.5629, 0.0147, 0.6201], ["O", 0.8692, 0.2901, 0.7953], ["O", 0.3436, 0.8051, 0.8051], ["B", 0.9396, 0.8847, 0.831], ["B", 0.7396, 0.0203, 0.9514], ["O", 0.9128, 0.0869, 0.6668], ["O", 0.8816, 0.8498, 0.9057], ["O", 0.8332, 0.7221, 0.6203], ["O", 0.5667, 0.7135, 0.7152], ["O", 0.7, 0.0418, 0.7009], ["B", 0.8158, 0.196, 0.8683], ["B", 0.1982, 0.8394, 0.9347], ["O", 0.6769, 0.1008, 0.8185], ["O", 0.5908, 0.5693, 0.7995], ["O", 0.7547, 0.6322, 0.8854], ["O", 0.1924, 0.3286, 0.9641], ["O", 0.1292, 0.804, 0.8031], ["B", 0.4283, 0.5738, 0.9453], ["B", 0.7813, 0.7432, 0.6435], ["B", 0.2172, 0.7612, 0.7921], ["O", 0.3086, 0.1345, 0.9618], ["O", 0.4835, 0.5878, 0.7586], ["B", 0.4962, 0.2411, 0.7469], ["O", 0.5464, 0.6544, 0.8404], ["O", 0.8237, 0.3946, 0.9695], ["O", 0.1852, 0.9122, 0.6166], ["O", 0.3055, 0.0484, 0.8079], ["B", 0.1693, 0.9375, 0.8115], ["O", 0.1281, 0.8505, 0.6635], ["B", 0.3757, 0.8048, 0.8323], ["B", 0.1888, 0.3908, 0.9401], ["B", 0.3023, 0.5094, 0.6313], ["O", 0.1019, 0.0517, 0.6651], ["B", 0.1399, 0.643, 0.7424], ["O", 0.6809, 0.1605, 0.6602], ["B", 0.8696, 0.9595, 0.9167], ["Sc", 0.7045, 0.8431, 0.6906], ["O", 0.9027, 0.2576, 0.8902], ["O", 0.0641, 0.6789, 0.6268], ["B", 0.0438, 0.5617, 0.6402], ["O", 0.2995, 0.5194, 0.933], ["O", 0.268, 0.9949, 0.7608], ["O", 0.1844, 0.9595, 0.7154], ["O", 0.7324, 0.4464, 0.9281]]}, "definitions": "The barrier for holes is the channel's valence edge less the insulator's, and that for electrons is the insulator's conduction edge less the channel's. By our own rule, the glass's valence edge passes over one filled level for every 20 anions, which in oxides usually puts it 0.2 to 0.7 eV under the highest, and with nitrogen can put it further. Its conduction edge passes over up to as many empty levels that are spread over fewer than ten atoms.", "run_times": ["r²SCAN and HSE06 on the channel's crystal (4 atoms): 11 s on 16 vCPUs (Intel Xeon).", "melt, quench and vibrations of the glass with PET-MAD, 6 runs (125 atoms): 2,809 to 3,180 s each on 4 vCPUs (AMD EPYC).", "r²SCAN relaxation of the glass in the DFT code, 6 runs (125 atoms): 286 to 665 s each on 16 vCPUs (AMD EPYC, Intel Xeon).", "levels of the glass in the DFT code, once with HSE06 and twice with dielectric-dependent PBE0, 6 runs (125 atoms): 244 to 574 s each on 16 vCPUs (AMD EPYC, Intel Xeon).", "melt and quench of the insulator on the channel with PET-MAD, 10 runs (312 atoms): 1,058 to 1,781 s each on 16 vCPUs (AMD EPYC).", "r²SCAN relaxation of the stack in the DFT code, 10 runs (402 atoms): 544 to 1,345 s each on 16 vCPUs (Intel Xeon)."]}